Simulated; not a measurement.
{"formula": "Ti2TaAg", "space_group": "P4/mmm", "property": "plasma frequency and Fermi velocity", "method": {"name": "r²SCAN", "program": "The DFT code and BoltzTraP2 26.3.1", "known_error": "In our tests on 28 metals, its plasma frequencies missed the measured ones by 13% in the median and were mostly too high, most of all in the magnets Fe and FeSn, at 1.7 and 2.6 times the measured."}, "notes": ["BoltzTraP2 interpolated the bands from 1193 irreducible k-points. The sums over the Fermi surface are at 300 K, without spin–orbit coupling. The plasma frequency is Drude's, unscreened. All electrons are taken to have one mean free path λ, which isn't calculated. Correlations that make electrons heavier are left out."], "caution": "The crystal's structure or ground state is in some doubt; see the notes after the results.", "values": {"plasma_frequency_eV": 3.48, "rms_fermi_velocity_1e5_m_per_s": 3.4, "resistivity_times_mean_free_path_1e-16_ohm_m2": 14.7, "lowest_plasma_frequency_eV": 2.49, "highest_plasma_frequency_eV": 3.89, "resistivity_times_mean_free_path_along_best_axis_1e-16_ohm_m2": 11.9, "resistivity_times_mean_free_path_along_worst_axis_1e-16_ohm_m2": 27.3}, "structure": {"cell": {"a": 2.921, "c": 8.188}, "sites": [["Ti", "2g", 0, 0, 0.2482], ["Ta", "1c", 0.5, 0.5, 0], ["Ag", "1d", 0.5, 0.5, 0.5]], "relaxed_in": "r²SCAN", "starting_structure": "a calculated one from the Alexandria database"}, "ground_state": {"method": "r²SCAN", "program": "dft", "energy_above_hull_meV_per_atom": 66, "magnetic_order": "none"}, "notes_on_the_results": {"notes": ["The plasma frequency is 3.89 eV in the ab plane and 2.49 along c, with a root mean square of 3.48. On their own k-mesh, these sums have 0.70 states per eV and atom at the Fermi level.", "The resistivity times λ is 11.9 × 10⁻¹⁶ Ω m² in the ab plane and 27.3 along c, with a harmonic mean of 14.7.", "The remaining notes are on the crystal's structure and ground state.", "The crystal's relaxation moved far from the starting structure.", "The crystal's relaxation began in space group Cmmm with 4 atoms in the primitive cell, and ended within 0.03 Å of the higher symmetry of space group P4/mmm."]}, "run_times": {"this_property": ["r²SCAN single point with band energies, 4 runs (4 atoms, 600 k-points): from 12 s (bands at 320 k-points) to 25 s (bands at 471 k-points) on 4 vCPUs (Intel Xeon), summing to 67 s.", "r²SCAN single point with band energies (4 atoms, 600 k-points, bands at 1,193 k-points): 9 s on 16 vCPUs (Intel Xeon).", "BoltzTraP2, band interpolation and Boltzmann transport, 3 runs (4 atoms, 5 bands): from 4 s (180 irreducible k-points) to 9 s (1,193 irreducible k-points) on 4 vCPUs (AMD EPYC), summing to 17 s.", "Together these used 8.0 vCPU-minutes."]}}